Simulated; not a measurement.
{"formula": "VBSe3", "space_group": "R-3", "property": "plasma frequency and Fermi velocity", "method": {"name": "r²SCAN+rVV10", "program": "The DFT code and BoltzTraP2 26.3.1", "known_error": "In our tests on 28 metals, its plasma frequencies missed the measured ones by 13% in the median and were mostly too high, most of all in the magnets Fe and FeSn, at 1.7 and 2.6 times the measured."}, "notes": ["BoltzTraP2 interpolated the bands from 568 irreducible k-points. The sums over the Fermi surface are at 300 K, without spin–orbit coupling. The plasma frequency is Drude's, unscreened. All electrons are taken to have one mean free path λ, which isn't calculated. Correlations that make electrons heavier are left out.", "These are the figures of the magnetic order that is given, and can change much with that order.", "The remaining notes are on the crystal's structure and ground state.", "Without a U, r²SCAN+rVV10 can turn an insulating sulfide or selenide with moments into a metal, as r²SCAN did GaV₄S₈ in our tests, though most such metals had no gap in HSE06 either.", "r²SCAN+rVV10 can give a metal moments that are too large, or that the real one lacks, and can choose the wrong order."], "caution": "The crystal's structure or ground state is in some doubt; see the notes after the results.", "structure": {"cell": {"a": 6.017, "c": 17.923}, "sites": [["V", "6c", 0, 0, 0.1669], ["B", "6c", 0, 0, 0.4522], ["Se", "18f", 0.0008, 0.323, 0.5834]], "relaxed_in": "r²SCAN+rVV10", "starting_structure": "a calculated one from the Alexandria database"}, "values": {"plasma_frequency_eV": 1.76, "rms_fermi_velocity_1e5_m_per_s": 2.16, "resistivity_times_mean_free_path_1e-16_ohm_m2": 42.1, "lowest_plasma_frequency_eV": 1.51, "highest_plasma_frequency_eV": 2.16, "resistivity_times_mean_free_path_along_best_axis_1e-16_ohm_m2": 39.3, "resistivity_times_mean_free_path_along_worst_axis_1e-16_ohm_m2": 43.7, "spin_polarisation_of_current_percent": 47}, "ground_state": {"method": "r²SCAN+rVV10", "program": "dft", "energy_above_hull_meV_per_atom": 67, "magnetic_order": "ferromagnetic", "kind_of_order_is_decided_in_this_method": false}, "notes_on_the_results": {"notes": ["The plasma frequency is 1.51 eV in the ab plane and 2.16 along c, with a root mean square of 1.76.", "The resistivity times λ is 43.7 × 10⁻¹⁶ Ω m² in the ab plane and 39.3 along c, with a harmonic mean of 42.1.", "The mean plasma frequency is 1.50 eV for the majority spin and 0.91 eV for the minority spin, which add in squares. In these sums the two spins have 0.42 and 0.06 states per eV and atom, with root-mean-square velocities of 1.97 and 3.24 × 10⁵ m/s. With one relaxation time, the current's spin polarisation is 47%, in favour of the majority spin.", "The remaining notes are on the crystal's structure and ground state.", "The magnetic order is undecided, since the lowest states are too close to rank with confidence."]}, "run_times": {"this_property": ["r²SCAN+rVV10 single point with band energies, 5 runs (10 atoms, 8×8×8 k-mesh, spin-polarised): from 20 s (bands at 74 k-points) to 36 s (bands at 568 k-points) on 16 vCPUs (AMD EPYC), summing to 2.2 min.", "BoltzTraP2, band interpolation and Boltzmann transport, 3 runs (10 atoms, 9 bands): from 4 s (74 irreducible k-points) to 6 s (568 irreducible k-points) on 4 vCPUs (AMD EPYC), summing to 14 s.", "Together these used 36 vCPU-minutes."]}}